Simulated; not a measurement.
{"formula": "Pd12Pt3Au", "space_group": "P4/mmm", "property": "Bader charges", "method": {"name": "r²SCAN, with Bader's analysis of the density", "program": "our DFT code", "known_error": "In our tests on over 100 crystals, our DFT code's and VASP's mean charges of an element differed by 0.01 e in the median, and by about 0.3 e at most, in perchlorates, where our DFT code's match a calculation with all the electrons."}, "notes": ["A Bader charge is not an oxidation state: in a salt it's usually smaller, and in an alloy it also counts how the atoms share the space.", "Our own script averages the atoms' charges, and gives any maximum of the density on a bond between two like atoms of a non-metal or metalloid to those atoms.", "Electrons between the atoms, as in an electride, count as an atom's unless the density has a maximum there.", "The values leave out spin–orbit coupling.", "The remaining notes are on the crystal's structure and ground state.", "The magnetic orders were compared without spin–orbit coupling, which is strong on Pt, and can change which is lowest."], "caution": "The crystal's structure or ground state is in some doubt; see the notes after the results.", "structure": {"cell": {"a": 3.93, "c": 15.7}, "sites": [["Pd", "1a", 0, 0, 0], ["Pd", "1b", 0, 0, 0.5], ["Pd", "2g", 0, 0, 0.2483], ["Pd", "4i", 0, 0.5, 0.1243], ["Pd", "4i", 0, 0.5, 0.3719], ["Pt", "1c", 0.5, 0.5, 0], ["Pt", "2h", 0.5, 0.5, 0.2477], ["Au", "1d", 0.5, 0.5, 0.5]], "relaxed_in": "r²SCAN", "starting_structure": "a calculated one from the Alexandria database"}, "values": {"mean_charges_e": {"Pd": 0.07, "Pt": -0.22, "Au": -0.17}, "mean_basin_volumes_Å3": {"Pd": 14.6, "Pt": 16.9, "Au": 17.2}}, "ground_state": {"method": "r²SCAN", "program": "our DFT code", "energy_above_hull_meV_per_atom": 7, "magnetic_order": "ferromagnetic", "kind_of_order_is_decided_in_this_method": false}, "notes_on_the_results": {"notes": ["The remaining notes are on the crystal's structure and ground state.", "The magnetic order is undecided, since the lowest states are too close to rank with confidence. DFT often gives a metal weak moments that the real one lacks, so this one's may not be real.", "Spin–orbit coupling takes the ground state's largest spin moment from 0.45 to 0.30 μB."]}, "run_times": {"this_property": ["Our DFT code, r²SCAN single point with Bader charges (16 atoms, 1,152 k-points, spin-polarised): 2.0 min on 16 vCPUs (AMD EPYC)."]}}